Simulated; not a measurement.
{"formula": "Mg2AgGa", "space_group": "P4/mmm", "property": "Bader charges", "method": {"name": "r²SCAN, with Bader's analysis of the density", "program": "our DFT code", "known_error": "In our tests on over 100 crystals, our DFT code's and VASP's mean charges of an element differed by 0.01 e in the median, and by about 0.3 e at most, in perchlorates, where our DFT code's match a calculation with all the electrons."}, "notes": ["A Bader charge is not an oxidation state: in a salt it's usually smaller, and in an alloy it also counts how the atoms share the space.", "Our own script averages the atoms' charges, and gives any maximum of the density on a bond between two like atoms of a non-metal or metalloid to those atoms.", "Electrons between the atoms, as in an electride, count as an atom's unless the density has a maximum there."], "values": {"mean_charges_e": {"Mg": 1.56, "Ag": -1.6, "Ga": -1.51}, "mean_basin_volumes_Å3": {"Mg": 6.4, "Ag": 30.3, "Ga": 30.1}}, "structure": {"cell": {"a": 3.355, "c": 6.495}, "sites": [["Mg", "2g", 0, 0, 0.2473], ["Ag", "1c", 0.5, 0.5, 0], ["Ga", "1d", 0.5, 0.5, 0.5]], "relaxed_in": "r²SCAN", "starting_structure": "a calculated one from the Alexandria database"}, "ground_state": {"method": "r²SCAN", "program": "our DFT code", "energy_above_hull_meV_per_atom": 30, "magnetic_order": "none"}, "run_times": {"this_property": ["Our DFT code, r²SCAN single point with Bader charges (4 atoms, 2,744 k-points): 15 s on 4 vCPUs (AMD EPYC)."]}}